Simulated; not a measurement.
{"formula": "La5NiZn2", "space_group": "Pbam", "property": "orbital make-up of the electronic states", "method": {"name": "r²SCAN, with Löwdin's projections of the states", "program": "our DFT code", "known_error": "In our tests on 61 crystals, our DFT code and VASP agreed within 0.05 eV on a centre and 1 point on a share nine times in ten, but another choice of orbitals often changes a share by 10 to 60% of itself, and typically moves a centre by 0.1 eV, or by 0.3 for an early metal's d and 0.7 for a metal's p."}, "notes": ["Our DFT code projects the states on free atoms' orbitals, made orthogonal by Löwdin's method, and our own script averages over energy, so counts and shares are approximate.", "A shell's centre is the mean energy of the middle 80% of its filled states, over all its element's atoms, and its marks are the means around their 10% and 90% points. Its count includes its share of the bonds, so a formally empty shell has one too.", "In our tests against measurement (in arXiv:1505.05245 and arXiv:2007.11150), r²SCAN put the d states of Zn and Cd 1.6 to 3.2 eV too high.", "Energies are from the Fermi level, and states are counted down to −12 eV, or −17 for La 5d and Zn 3d. A shell may have gaps between its marks, so its centre is a mean and needn't be a level. Weight in a distant band can pull a mark far out, and the centre too.", "Densities of states are of both spins, and are converged to about 5%, except beside narrow peaks and in dips. Those at the Fermi level are averaged over about 0.1 eV, so beside a steep edge they take in its tail.", "The rest of the states lies in shells that aren't named, such as most elements' outer s, or in no orbital, as between the atoms. Most metals' empty p shells aren't projected on, so their neighbours' counts and shares take in part of that weight.", "The d shell of La is wide enough to take in part of the neighbours' states, so its weight in the filled states and at the Fermi level can be too high.", "The f shell of La is empty in the free atom, so its count is mixed in from other states, and its weight in the filled states and at the Fermi level depends much on the projection."], "structure": {"cell": {"a": 7.977, "b": 11.504, "c": 5.046}, "sites": [["La", "2a", 0, 0, 0], ["La", "4g", 0.1484, 0.3066, 0], ["La", "4h", 0.1691, 0.5975, 0.5], ["Ni", "2c", 0, 0.5, 0], ["Zn", "4h", 0.071, 0.8568, 0.5]], "relaxed_in": "r²SCAN", "starting_structure": "a guess, made by putting other elements into a known structure and scaling its cell"}, "values": {"filled_shells": {"La 5d": {"electrons_per_atom": 2.5, "centre_eV": -1.31, "lower_mark_eV": -3.5, "upper_mark_eV": -0.2}, "La 4f": {"electrons_per_atom": 0.2, "centre_eV": -1.13, "lower_mark_eV": -3.1, "upper_mark_eV": -0.1}, "Ni 3d": {"electrons_per_atom": 8.8, "centre_eV": -2.45, "lower_mark_eV": -2.8, "upper_mark_eV": -1.8}, "Zn 3d": {"electrons_per_atom": 9.9, "centre_eV": -7.04, "lower_mark_eV": -7.1, "upper_mark_eV": -7.0}}, "states_at_the_fermi_level_per_eV_per_atom": 0.78, "mean_states_per_eV_per_atom_in_ranges_from_the_fermi_level": {"−1.5 to 0 eV": 0.93, "−0.3 to 0 eV": 1.11, "0 to 0.3 eV": 0.76, "0 to 1.5 eV": 1.23}, "shares_at_the_fermi_level_percent": {"La 5d": 71, "La 4f": 7, "Ni 3d": 2, "the rest": 19}, "states_at_the_fermi_level_per_eV_per_atom_of_its_element": {"La 5d": 0.89, "La 4f": 0.09, "Ni 3d": 0.16, "Zn 3d": 0.011}}, "ground_state": {"method": "r²SCAN", "program": "our DFT code", "energy_above_hull_meV_per_atom": 30, "magnetic_order": "none"}, "notes_on_the_results": {"notes": ["Within 1.5 eV of the Fermi level the density of states, per eV and atom and averaged over about 0.1 eV, is highest (1.64) at the upper end of that range. Within 1.5 eV of the Fermi level it is lowest (0.69) at −1.05 eV."]}, "run_times": {"this_property": ["Our DFT code, r²SCAN single point with density of states (16 atoms, 105 k-points, 702-point k-mesh for the density of states): 92 s on 16 vCPUs (Intel Xeon)."]}}